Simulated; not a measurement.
{"formula": "Mg3(BO3)F3", "space_group": "P6_3/m", "property": "point defect", "of": {"defect": "Si on B's site"}, "method": {"name": "r²SCAN supercell at one k-point, searched from several starting structures in PBEsol, corrected for its size, and set against HSE06's band edges", "program": "VASP 6.6.1, with our DFT code for the band edges and the permittivity, and pydefect 0.10.1 for the correction"}, "notes": ["Charges from +1 to −1 were calculated, in a supercell of 120 atoms whose images lie 10.8 Å apart. There, at one mean-value k-point, away from Γ, VASP relaxed eight defect structures with PBEsol, and then, with r²SCAN, the best at each charge that the defect held. A relaxation stops, often at its first step in the second functional, once it is predicted to gain under 4 meV more in the first or 8 meV in the second, and that gain is counted. One that runs out of steps may have up to 50 meV left. The size correction (after Kumagai and Oba) uses a static permittivity of 5.3 to 5.6 by axis.", "The remaining notes are on the crystal's structure and ground state.", "The gap in r²SCAN is typically 20 to 30% too narrow, by our tests."], "caution": "Some of these results are doubtful; see the notes after them.", "values": {"host_band_gap_eV": 7.59, "stable_charges": [1, 0, -1], "transition_levels": [{"charges": "+1/0", "above_valence_band_eV": 4.07, "below_conduction_band_eV": 3.52}, {"charges": "0/-1", "above_valence_band_eV": 4.68, "below_conduction_band_eV": 2.91}], "formation_energy_with_fermi_level_at_valence_band_top_eV": {"+1": -2.12, "0": 1.95, "-1": 6.63}, "formation_energy_with_fermi_level_in_mid_gap_eV": 1.67, "growth_for_these_energies": {"favours_the_defect": "most", "chemical_potentials_from_elements_at_0_K_eV": {"Si": -0.24, "B": -0.08}, "in_equilibrium_with": ["solid MgF₂ from the Materials Project", "solid B₆O from the Materials Project", "solid MgO from the Materials Project", "solid Mg₃SiO₄F₂ from the Materials Project"]}, "unpaired_electrons": {"+1": 0, "0": 1, "-1": 0}, "capture_of_a_carrier": {"charge_before": 0, "captures": "hole", "zero_phonon_line_eV": 4.07, "relaxation_energy_eV": 2.01, "mean_phonon_energy_meV": 78, "huang_rhys_factor": 25.6, "classical_barrier_to_nonradiative_capture_eV": 0.53, "emission_peak_if_radiative_eV": 2.06, "emission_width_at_300_K_eV": 0.98}}, "structure": {"cell": {"a": 8.806, "c": 3.088}, "sites": [["Mg", "6h", 0.367, 0.0299, 0.25], ["B", "2c", "1/3", "2/3", 0.25], ["O", "6h", 0.1545, 0.6042, 0.25], ["F", "6h", 0.3, 0.2101, 0.25]], "relaxed_in": "r²SCAN", "starting_structure": "a calculated one from the Materials Project"}, "ground_state": {"method": "r²SCAN", "program": "our DFT code", "energy_above_hull_meV_per_atom": 0, "magnetic_order": "none"}, "notes_on_the_results": {"notes": ["Aligned by the mean electrostatic potential, HSE06's valence-band top lies 0.94 eV below r²SCAN's, and its conduction-band bottom 0.24 eV above r²SCAN's, whose gap is 6.41 eV with the supercell's settings. Unless it is said below, a deep level stays put while those edges move, so its depth changes by that edge's shift.", "At a charge of +1, it has 3 O at 1.55 Å, where B had 3 O at 1.38 Å. At a charge of 0, with one unpaired electron and 35% of the atoms' spin on one Si, it has 3 O at 1.61 Å, where B had 3 O at 1.38 Å, and lies 0.4 Å off the site. At a charge of −1, it has 3 O at 1.65 Å, where B had 3 O at 1.38 Å, and lies 0.6 Å off the site.", "At a charge of 0 the defect can capture a hole from the valence-band top, which frees 4.07 eV. The atoms then move, by 2.6 amu^½ Å in mass-weighted distance, and give 2.01 eV to phonons, so the emission peaks at 2.06 eV. Of that relaxation, 0.43 eV is the correction for the cell's size, mostly for the ions' polarisation beyond it. The motion and its forces are only those within the cell. By the forces that set off that motion, the phonons' mean energy is 78 meV, and so the Huang–Rhys factor is 26. That makes the band 0.94 eV wide at half its height in the cold, and 0.98 eV at 300 K. The two states' parabolas cross 0.53 eV up, which is the classical barrier to capture without light. Any error in HSE06's gap passes into these energies. Stiff modes rule the phonons' mean energy, so the Huang–Rhys factor is a lower bound. The hole is taken from its band's edge, though by this method it first traps itself in this crystal, by 1.33 eV, which would lower the zero-phonon line by as much. In our tests in GaN, this method's emission peaks were 0.15 to 0.9 eV too low.", "F₂ and O₂ are taken as no richer than at 1000 K and 1 bar, and all else is at 0 K. With the Fermi level less than 2.12 eV above the valence-band top, or less than 0.96 eV below the conduction-band bottom, its energy is below zero, so it would form until it had pushed the Fermi level back.", "Only the nearest neighbours are listed, so longer bonds may be left out. HSE06 often makes so wide a gap too narrow, by a few tenths of an eV or, in the widest, by over 2 eV, so levels may lie further from one edge or both than is given, and one just inside the true gap may be missed. The edges' error also passes into the formation energies of charged states, and of those with a shallow or localised carrier."], "on_the_method": {"known_error": "Twenty donors' levels were 0.15 eV from measured ones on average, but the seven deeper than 0.1 eV were 0.4 off and the worst 1.4; formation energies were 0.5 eV off for Schottky and Frenkel pairs, nearly all in halides, and a like calculation of neutral oxygen vacancies was 0.8 eV off."}}, "run_times": {"this_property": ["Our DFT code, r²SCAN single point (20 atoms, 72 k-points): 12 s on 4 vCPUs (Intel Xeon).", "Our DFT code, HSE06 single point with band energies (20 atoms, 54 k-points, bands at 1 k-point): 32 s on 16 vCPUs (AMD EPYC).", "Our DFT code, r²SCAN single point with band energies (20 atoms, 160 k-points, bands at 4 k-points): 13 s on 4 vCPUs (Intel Xeon).", "Our DFT code, r²SCAN DFPT Γ-point phonons, permittivity and Born charges with their ground state (20 atoms, 72 k-points, further k-points of its own for the field's response): 29 s on 16 vCPUs (AMD EPYC).", "pydefect, finite-size charge corrections, 9 runs: 2 to 4 s each on 4 vCPUs (AMD EPYC), summing to 27 s.", "Its runs, timed or not, include those on the perfect crystal, and any on an element, but not those behind its hull of competing phases."]}}